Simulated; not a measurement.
{"material": "amorphous Y₀.₉Mg₀.₁O₁.₄₅ on 4H-SiC", "family": "amorphous insulators on GaN and silicon carbide", "design": {"channel": "4H-SiC", "host": "Y", "guest": "Mg", "share": 0.1, "nitrogen": 0}, "what": "one cell of amorphous Y₀.₉Mg₀.₁O₁.₄₅", "formula": "Mg4Y36O58", "method": "Quenched from the melt with the learned potential PET-MAD, which also gave the vibrations, and relaxed with its cell in r²SCAN (our DFT code). The gap with vibrations is from one snapshot, so its difference from the gap at rest is noisy. A gap is at Γ. It passes over one filled level for every 20 anions, and up to as many empty ones that are spread over fewer than ten atoms. The optical permittivity is from r²SCAN in VASP.", "check_against_measurements": {"summary": "Barriers for holes were compared with 18 photoemission values from three groups, mostly of simple oxides on GaN. A change of insulator within one group's values was 0.63 eV off, against 1.03 eV for predicting no change, but among the metal oxides alone it was hardly better than predicting no change. Barriers for electrons failed the same check (1.6 eV off, no better than no change), and oxynitrides, the interface's own dipole and the other properties are unchecked.", "properties": {"barrier for holes": {"bar": "missed, with an error in a change of 0.63 eV, where 0.5 was allowed and predicting no change gives 1.03", "least_change_taken_as_resolved": "0.65 eV"}}, "failed": {"barrier for electrons": "an error in a change of 1.63 eV, against a bar of 0.50 and 1.60 for predicting no change"}}, "known_limit": "Against 12 measured cases on GaN and SiC, ten of this method's conduction edges were within about 0.8 eV, as often high as low. MgO's was about 3 eV too low, and that of an oxide of Al and Ti 1.5 eV too high. So a change in the barrier for electrons between insulators was no better than predicting none.", "caveats": ["By our own rule, a cell is partly crystallised if its cations' strongest Bragg peak is over half a perfect crystal's. Glassy ones have 0.15 to 0.4 of it, and some lie between.", "The hybrid's gaps of these glasses can miss those of real films by about 2 eV either way. Silica's is 9.9 eV against a measured 8.9 (Afanas'ev and Stesmans, 2000), and MgO's barriers on GaN are 2.3 eV for holes and 0.1 for electrons, against a measured 1.2 and 2.8 (Supardan and colleagues, 2019)."], "quench_ps": 14.1, "partly_crystallised": false, "density_g_cm3": 4.773, "optical_permittivity_zz": 3.651, "gap_ev": {"r2scan": 4.008, "hse06": 4.978, "dielectric_dependent_pbe0": 5.922, "dielectric_dependent_pbe0_with_vibrations": 5.622}, "cations": {"Mg": {"anions_around": 4.75, "median_bond_angstrom": 2.023}, "Y": {"anions_around": 6.083, "median_bond_angstrom": 2.289}}, "largest_force_left_ev_angstrom": 0.031, "structure_from_learned_potential": {"lattice_angstrom": [[11.412, 0.0, 0.0], [0.0, 11.412, 0.0], [0.0, 0.0, 11.412]], "sites_fractional": [["O", 0.273, 0.1174, 0.9497], ["Y", 0.024, 0.2475, 0.3266], ["Y", 0.4416, 0.2902, 0.3117], ["Y", 0.923, 0.6521, 0.3388], ["O", 0.7137, 0.6231, 0.2843], ["O", 0.0778, 0.3733, 0.4656], ["Y", 0.7386, 0.14, 0.2667], ["Y", 0.6972, 0.3548, 0.0764], ["Y", 0.6431, 0.9278, 0.7043], ["Y", 0.4681, 0.1329, 0.9852], ["O", 0.847, 0.5088, 0.4468], ["O", 0.5231, 0.6404, 0.0631], ["Y", 0.2219, 0.293, 0.0522], ["Y", 0.0998, 0.7744, 0.5844], ["O", 0.1251, 0.8898, 0.4084], ["O", 0.2945, 0.8285, 0.5498], ["O", 0.8537, 0.8304, 0.3173], ["O", 0.2973, 0.6074, 0.6964], ["Y", 0.6518, 0.662, 0.6672], ["O", 0.1063, 0.1273, 0.4541], ["Y", 0.6734, 0.4504, 0.4116], ["Mg", 0.5318, 0.0769, 0.4309], ["O", 0.7889, 0.5461, 0.7359], ["O", 0.4291, 0.9642, 0.0771], ["O", 0.3514, 0.9742, 0.3128], ["Y", 0.8961, 0.6577, 0.855], ["O", 0.1458, 0.8854, 0.7639], ["O", 0.0621, 0.3792, 0.7227], ["O", 0.9027, 0.0505, 0.2158], ["Y", 0.4706, 0.5877, 0.2521], ["O", 0.5724, 0.9874, 0.8857], ["O", 0.3131, 0.3499, 0.654], ["Y", 0.1664, 0.5111, 0.802], ["O", 0.784, 0.0643, 0.7195], ["O", 0.0616, 0.5861, 0.9489], ["O", 0.6682, 0.8151, 0.5551], ["Y", 0.1752, 0.5007, 0.3421], ["O", 0.5729, 0.5863, 0.4945], ["O", 0.2815, 0.4544, 0.9556], ["O", 0.5903, 0.3433, 0.5941], ["Y", 0.4437, 0.5425, 0.9141], ["Y", 0.1491, 0.2504, 0.6114], ["O", 0.4781, 0.7682, 0.3076], ["Y", 0.9601, 0.9775, 0.4093], ["O", 0.8815, 0.0137, 0.9604], ["Mg", 0.1942, 0.0547, 0.805], ["O", 0.3913, 0.1711, 0.4556], ["O", 0.0884, 0.6424, 0.4435], ["Mg", 0.5031, 0.9214, 0.2234], ["O", 0.1887, 0.8446, 0.159], ["O", 0.6512, 0.1619, 0.0847], ["Y", 0.7217, 0.1107, 0.8974], ["O", 0.5793, 0.4208, 0.2354], ["O", 0.8084, 0.507, 0.0202], ["O", 0.626, 0.9871, 0.3235], ["O", 0.1301, 0.3748, 0.2079], ["O", 0.0468, 0.3105, 0.9686], ["O", 0.3792, 0.2174, 0.1468], ["Y", 0.3278, 0.7868, 0.7395], ["O", 0.0376, 0.5939, 0.2055], ["O", 0.9543, 0.8966, 0.5808], ["O", 0.8102, 0.2751, 0.9194], ["O", 0.2826, 0.0991, 0.6651], ["O", 0.1157, 0.1492, 0.1604], ["Y", 0.5084, 0.8276, 0.9732], ["Y", 0.9392, 0.4753, 0.6081], ["Y", 0.2725, 0.7932, 0.3348], ["Y", 0.255, 0.02, 0.1453], ["O", 0.5774, 0.0703, 0.5909], ["Y", 0.262, 0.0199, 0.4853], ["Y", 0.4475, 0.2064, 0.6564], ["O", 0.575, 0.4132, 0.9525], ["Y", 0.6698, 0.3866, 0.78], ["O", 0.2852, 0.6245, 0.2265], ["Y", 0.7119, 0.6498, 0.0991], ["O", 0.3309, 0.7264, 0.9326], ["Y", 0.6619, 0.7939, 0.3747], ["Y", 0.9827, 0.4595, 0.0803], ["O", 0.87, 0.2972, 0.1849], ["Y", 0.1886, 0.6824, 0.0675], ["O", 0.6524, 0.8426, 0.1163], ["O", 0.0261, 0.6281, 0.7046], ["O", 0.858, 0.1559, 0.4256], ["O", 0.0447, 0.1325, 0.7594], ["O", 0.6206, 0.2343, 0.3836], ["O", 0.7955, 0.8061, 0.7801], ["Y", 0.7387, 0.1905, 0.5716], ["O", 0.8342, 0.3178, 0.6727], ["O", 0.5591, 0.2136, 0.8185], ["O", 0.3695, 0.4574, 0.3856], ["Y", 0.9553, 0.1648, 0.0588], ["Y", 0.4192, 0.4935, 0.5878], ["Mg", 0.9528, 0.2763, 0.8089], ["O", 0.5334, 0.528, 0.7435], ["Y", 0.9438, 0.96, 0.759], ["O", 0.8707, 0.738, 0.0343], ["O", 0.521, 0.7808, 0.7716], ["Y", 0.8373, 0.8974, 0.1166]]}, "structure_after_r2scan": {"lattice_angstrom": [[11.245, -0.27, 0.14], [-0.27, 11.823, 0.278], [0.14, 0.278, 11.074]], "sites_fractional": [["O", 0.265, 0.111, 0.9598], ["Y", 0.0239, 0.243, 0.3264], ["Y", 0.443, 0.2992, 0.3104], ["Y", 0.9307, 0.6657, 0.3221], ["O", 0.7263, 0.6319, 0.2725], ["O", 0.0693, 0.3713, 0.4622], ["Y", 0.733, 0.1317, 0.26], ["Y", 0.6996, 0.3546, 0.0702], ["Y", 0.614, 0.9366, 0.6929], ["Y", 0.4633, 0.1273, 0.9842], ["O", 0.8532, 0.5327, 0.4462], ["O", 0.5288, 0.641, 0.0566], ["Y", 0.23, 0.2863, 0.0551], ["Y", 0.0872, 0.7792, 0.5889], ["O", 0.1195, 0.9007, 0.4148], ["O", 0.2854, 0.829, 0.5626], ["O", 0.8547, 0.8334, 0.3221], ["O", 0.3236, 0.5953, 0.7233], ["Y", 0.6802, 0.681, 0.695], ["O", 0.0998, 0.1269, 0.461], ["Y", 0.6796, 0.4681, 0.4023], ["Mg", 0.5081, 0.0734, 0.4163], ["O", 0.8074, 0.5448, 0.736], ["O", 0.4237, 0.9634, 0.0848], ["O", 0.3597, 0.9791, 0.3319], ["Y", 0.9212, 0.6427, 0.8645], ["O", 0.1257, 0.8849, 0.7724], ["O", 0.0623, 0.3746, 0.7146], ["O", 0.8964, 0.0478, 0.2108], ["Y", 0.4684, 0.5946, 0.2548], ["O", 0.562, 0.9893, 0.8802], ["O", 0.3121, 0.3541, 0.6531], ["Y", 0.1777, 0.4859, 0.8083], ["O", 0.77, 0.0545, 0.7081], ["O", 0.0812, 0.5722, 0.9518], ["O", 0.6662, 0.8154, 0.5615], ["Y", 0.1735, 0.5013, 0.3398], ["O", 0.5638, 0.5961, 0.4546], ["O", 0.3042, 0.4343, 0.9477], ["O", 0.5811, 0.3597, 0.5735], ["Y", 0.4533, 0.5482, 0.904], ["Y", 0.1479, 0.25, 0.609], ["O", 0.4712, 0.7713, 0.3047], ["Y", 0.9496, 0.9781, 0.4132], ["O", 0.8723, 0.0165, 0.9569], ["Mg", 0.183, 0.0503, 0.8154], ["O", 0.3762, 0.1792, 0.4541], ["O", 0.1044, 0.6587, 0.4336], ["Mg", 0.4982, 0.9235, 0.2326], ["O", 0.1774, 0.8503, 0.1744], ["O", 0.6444, 0.1636, 0.0783], ["Y", 0.7165, 0.1128, 0.8897], ["O", 0.5872, 0.4302, 0.2302], ["O", 0.8235, 0.5099, 0.0169], ["O", 0.6245, 0.9809, 0.3297], ["O", 0.1414, 0.3715, 0.207], ["O", 0.0584, 0.3132, 0.9625], ["O", 0.3839, 0.2116, 0.1505], ["Y", 0.3207, 0.7719, 0.7523], ["O", 0.0432, 0.5775, 0.2068], ["O", 0.9383, 0.8873, 0.5877], ["O", 0.8132, 0.2727, 0.9167], ["O", 0.2748, 0.1048, 0.6729], ["O", 0.1131, 0.1492, 0.1669], ["Y", 0.5038, 0.8273, 0.9842], ["Y", 0.9478, 0.4781, 0.6035], ["Y", 0.2651, 0.7905, 0.3483], ["Y", 0.2501, 0.0222, 0.1613], ["O", 0.5536, 0.0734, 0.5837], ["Y", 0.2519, 0.0203, 0.4977], ["Y", 0.4389, 0.2148, 0.6482], ["O", 0.5868, 0.4238, 0.943], ["Y", 0.6722, 0.3917, 0.7658], ["O", 0.2827, 0.6367, 0.2281], ["Y", 0.7222, 0.6503, 0.0839], ["O", 0.3233, 0.7346, 0.9479], ["Y", 0.6579, 0.7855, 0.3752], ["Y", 0.9927, 0.4457, 0.085], ["O", 0.8745, 0.2903, 0.1786], ["Y", 0.1706, 0.6961, 0.0772], ["O", 0.6634, 0.8359, 0.1097], ["O", 0.0467, 0.6201, 0.7048], ["O", 0.8524, 0.1494, 0.4231], ["O", 0.0347, 0.1299, 0.7675], ["O", 0.6138, 0.2227, 0.3737], ["O", 0.8004, 0.7816, 0.8104], ["Y", 0.7273, 0.1912, 0.5607], ["O", 0.8274, 0.3176, 0.6581], ["O", 0.5627, 0.2175, 0.8077], ["O", 0.3654, 0.458, 0.3798], ["Y", 0.9571, 0.1632, 0.0505], ["Y", 0.4309, 0.4984, 0.5831], ["Mg", 0.9493, 0.2733, 0.8008], ["O", 0.5548, 0.536, 0.7296], ["Y", 0.9312, 0.9545, 0.7654], ["O", 0.9093, 0.7357, 0.0569], ["O", 0.5177, 0.7762, 0.784], ["Y", 0.8477, 0.8931, 0.1168]]}, "run_times": ["r²SCAN and HSE06 on the channel's crystal in our DFT code (8 atoms): 8 s on 16 vCPUs (Intel Xeon).", "melt, quench and vibrations of the glass with PET-MAD, 6 runs (98 atoms): 1,147 to 1,421 s each on 4 vCPUs (AMD EPYC, Intel Xeon).", "r²SCAN relaxation of the glass in our DFT code, 6 runs (98 atoms): 162 to 300 s each on 16 vCPUs (AMD EPYC, Intel Xeon).", "levels of the glass in our DFT code, once with HSE06 and twice with dielectric-dependent PBE0, 6 runs (98 atoms): 188 to 278 s each on 16 vCPUs (AMD EPYC).", "melt and quench of the insulator on the channel with PET-MAD, 10 runs (273 atoms): 613 to 1,813 s each on 16 vCPUs (AMD EPYC, Intel Xeon).", "r²SCAN relaxation of the stack in our DFT code, 10 runs (369 atoms): 160 to 442 s each on 16 vCPUs (AMD EPYC, Intel Xeon)."]}